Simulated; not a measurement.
{"formula": "MgSnSb2", "space_group": "I-42d", "property": "point defect", "of": {"defect": "Nb on Sn's site"}, "method": {"name": "HSE06 supercell at one k-point, with the atoms held where r²SCAN+rVV10 left them after a search in PBEsol, and corrected for its size", "program": "VASP 6.6.1, with our DFT code for the band gap and the permittivities, and pydefect 0.10.1 for the correction", "known_error": "Twenty donors' levels were 0.13 eV from measured ones on average, but the eight deeper than 0.1 eV were 0.3 off and the worst 1.2."}, "notes": ["Charges from +1 to −3 were calculated, in a supercell of 48 atoms whose images lie 12.2 Å apart. There, at one mean-value k-point, away from Γ, VASP relaxed 19 defect structures with PBEsol, and then, with r²SCAN+rVV10, the best at each charge that the defect held. A relaxation stops, often at its first step in the second functional, once it is predicted to gain under 4 meV more in the first or 8 meV in the second, and that gain is counted. One that runs out of steps may have up to 50 meV left. The size correction (after Kumagai and Oba) uses a static permittivity of 13.3 to 14.1 by axis.", "Where Nb has a partly filled d or f shell, its levels are less sure, since its structures and spins come from semilocal functionals, and a hybrid too can misplace such a shell.", "Each charge's spin was chosen at a k-point that splits degenerate levels, and in PBEsol unless another came close there, so a higher one may be the true one. Only the nearest neighbours are listed, so longer bonds may be left out.", "The remaining notes are on the crystal's structure and ground state.", "Without spin–orbit coupling, a narrow gap in r²SCAN+rVV10 of a compound of Sb, Te, Hg or Tl can be too wide as well as too narrow.", "With spin–orbit coupling a gap in r²SCAN+rVV10 is usually too narrow, so it needn't be nearer the real one than the gap without."], "structure": {"cell": {"a": 6.538, "c": 12.842}, "sites": [["Mg", "4a", 0, 0, 0], ["Sn", "4b", 0, 0, 0.5], ["Sb", "8d", 0.249, 0.25, 0.125]], "relaxed_in": "r²SCAN+rVV10", "starting_structure": "a calculated one, made by putting other elements into a structure from the Materials Project or the Crystallography Open Database and relaxing it with the learned potential PET-OMat"}, "values": {"host_band_gap_eV": 1.02, "stable_charges": [1, 0, -1], "transition_levels": [{"charges": "+1/0", "above_valence_band_eV": 0.12, "below_conduction_band_eV": 0.9}, {"charges": "0/-1", "above_valence_band_eV": 0.73, "below_conduction_band_eV": 0.29}]}, "ground_state": {"method": "r²SCAN+rVV10", "program": "our DFT code", "energy_above_hull_meV_per_atom": 22, "magnetic_order": "none"}, "notes_on_the_results": {"notes": ["VASP then ran HSE06 on four of the defect's structures and on the perfect cell, with the atoms held. Those are the states that were stable in r²SCAN or might become so, with any other spin that lay lowest in PBEsol but that neither of the two could hold, and the hybrid hasn't tested any other charge. The valence-band top is the perfect cell's highest level, moved by r²SCAN's step from its k-point to the true top, and the gap of 1.0 eV is HSE06's by our DFT code. These values leave out spin–orbit coupling, which narrows the ground state's gap by 0.18 eV.", "As the Fermi level rises through the gap, the defect's charge goes from +1 to 0, then −1. (+1/0) lies 0.12 eV above the valence-band top and 0.90 eV below the conduction-band bottom. (0/−1) lies 0.73 eV above the valence-band top and 0.29 eV below the conduction-band bottom.", "Counting from the valence-band top, the study from r²SCAN+rVV10's energies, in the same gap, has (+1/0) at 0.18 eV; (0/−1) at 0.70 eV.", "At a charge of +1, it has 4 Sb at 2.68 to 2.71 Å, where Sn had 4 Sb at 2.82 Å. At a charge of 0, with one unpaired electron and 79% of the atoms' spin on one Nb, it has 4 Sb at 2.72 Å, where Sn had 4 Sb at 2.82 Å. At a charge of −1, with two unpaired electrons and 84% of the atoms' spin on one Nb, it has 4 Sb at 2.74 Å, where Sn had 4 Sb at 2.82 Å."]}, "run_times": {"this_property": ["Our DFT code, r²SCAN single point, 2 runs (8 atoms): 6 s (32 k-points) and 10 s (147 k-points) on 4 vCPUs.", "Our DFT code, r²SCAN single point with band energies, 3 runs (8 atoms, 75 k-points): from 5 s (bands at 4 k-points) to 23 s (bands at 61 k-points) on 4 vCPUs, summing to 37 s.", "Our DFT code, HSE06 single point with band energies (8 atoms, 75 k-points, bands at 2 k-points): 45 s on 16 vCPUs (AMD EPYC).", "Our DFT code, r²SCAN DFPT Γ-point phonons, permittivity and Born charges with their ground state (8 atoms, 75 k-points, further k-points of its own for the field's response): 1.9 min on 4 vCPUs (AMD EPYC 9R45).", "pydefect, finite-size charge corrections, 25 runs: 2 to 3 s each on 4 vCPUs, summing to 55 s.", "Its runs, timed or not, include those on the perfect crystal, and the semilocal search for the defect's structures."]}}